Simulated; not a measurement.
{"formula": "K2Np2Se5", "space_group": "Cmce", "property": "Bader charges", "method": {"name": "r²SCAN+rVV10, with Bader's analysis of the density", "program": "our DFT code", "known_error": "In our tests on over 100 crystals, our DFT code's and VASP's mean charges of an element differed by 0.01 e in the median, and by about 0.3 e at most, in perchlorates, where our DFT code's match a calculation with all the electrons."}, "notes": ["Sites are numbered by element in the order of the structure's list, and are given only where an element's atoms differ by 0.05 e or more.", "A Bader charge is not an oxidation state: in a salt it's usually smaller, and in an alloy it also counts how the atoms share the space.", "Our own script averages the atoms' charges, and gives any maximum of the density on a bond between two like atoms of a non-metal or metalloid to those atoms.", "Electrons between the atoms, as in an electride, count as an atom's unless the density has a maximum there.", "The values leave out spin–orbit coupling.", "The remaining notes are on the crystal's structure and ground state.", "A partly filled 5f shell has several states in r²SCAN, and a calculation can end in one that is up to 0.1 eV per atom above the lowest, with another gap and another ranking of the magnetic orders.", "The ground state's moments on neptunium are the spins alone, without the orbital moments that spin–orbit coupling brings. The real moments on neptunium, and their order, may be quite different, or they may vanish.", "r²SCAN puts the filled 5f levels of neptunium too high and the empty ones too low, which can close a gap, and then makes its magnetic order unreliable.", "r²SCAN+rVV10 can give a metal moments that are too large, or that the real one lacks, and can choose the wrong order."], "caution": "The crystal's structure or ground state is in some doubt; see the notes after the results.", "values": {"mean_charges_e": {"K": 0.81, "Np": 1.87, "Se": -1.07}, "charges_of_unlike_sites_e": {"Se1": -1.02, "Se2": -1.08}, "mean_basin_volumes_Å3": {"K": 21.6, "Np": 19.8, "Se": 33.2}}, "structure": {"cell": {"a": 15.739, "b": 7.92, "c": 7.995}, "sites": [["K", "8d", 0.2054, 0, 0], ["Np", "8f", 0, 0.1702, 0.3511], ["Se", "4a", 0, 0, 0], ["Se", "16g", 0.1145, 0.1459, 0.6461]], "relaxed_in": "r²SCAN+rVV10", "starting_structure": "a calculated one from the Alexandria database"}, "ground_state": {"method": "r²SCAN+rVV10", "program": "our DFT code", "energy_above_hull_meV_per_atom": 63, "magnetic_order": "ferromagnetic", "kind_of_order_is_decided_in_this_method": false}, "notes_on_the_results": {"notes": ["The remaining notes are on the crystal's structure and ground state.", "The magnetic order is undecided, since the lowest states are too close to rank with confidence.", "The ground state's bands, in r²SCAN+rVV10, touch or overlap only slightly, and that functional can close a real gap.", "Spin–orbit coupling takes the ground state's density of states at the Fermi level from 0.06 to 0.13 per eV per atom."]}, "run_times": {"this_property": ["Our DFT code, r²SCAN+rVV10 single point with Bader charges (18 atoms, 300 k-points, spin-polarised): 5.0 min on 16 vCPUs (Intel Xeon)."]}}